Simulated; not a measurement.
{"formula": "La2InSn8", "space_group": "P4/mmm", "property": "Mössbauer parameters", "of": {"nucleus": "119Sn"}, "method": {"name": "r²SCAN", "program": "dft", "known_error": "In our tests its isomer shifts missed 27 measured ones by 0.12 mm/s on average, and its splittings were typically a quarter off, and too large for tin(II)."}, "notes": ["The parameters are for atoms at rest. Velocities are for the γ ray of 23.87 keV. The splitting has the sign of eQVzz, for the excited level's tabulated quadrupole moment Q of −132 mb (Stone, IAEA, INDC(NDS)-0833, 2021). A site's number counts its element's sites in the structure's order.", "The isomer shift is against CaSnO₃ or SnO₂, from the density at the nucleus by a straight line that is fitted to the measured shifts of 27 sites. How well it ranks similar crystals hasn't been tested.", "Spin–orbit coupling is left out, which can move the gradients at and beside In and Sn. In our tests it moved some heavy elements' by next to nothing, and Bi's in Bi₂Se₃ by over half.", "The remaining notes are on the crystal's structure and ground state.", "r²SCAN puts grey tin, the reference for Sn, about 0.1 eV per atom too far below white tin, the metal (against the real difference in Mehl et al., arXiv:2010.07168). So a metal's formation energy can be about 0.1 eV too high for each Sn atom, as our fit to measured intermetallics also finds, with a wide scatter. That changes its energy above the hull only where elemental Sn is a competing phase."], "structure": {"cell": {"a": 4.65, "c": 14.713}, "sites": [["La", "2g", 0, 0, 0.3381], ["In", "1a", 0, 0, 0], ["Sn", "2e", 0, 0.5, 0.5], ["Sn", "2h", 0.5, 0.5, 0.3147], ["Sn", "4i", 0, 0.5, 0.1533]], "relaxed_in": "r²SCAN", "starting_structure": "a calculated one from the Alexandria database"}, "values": {"sites": {"Sn1": {"isomer_shift_mm_per_s": 2.36, "quadrupole_splitting_mm_per_s": -1.55, "Vzz_1e21_V_per_m2": 18.4, "asymmetry": 0.32, "Vzz_axis": "at right angles to c"}, "Sn2": {"isomer_shift_mm_per_s": 2.53, "quadrupole_splitting_mm_per_s": -1.83, "Vzz_1e21_V_per_m2": 22.1, "asymmetry": 0, "Vzz_axis": "along c"}, "Sn3": {"isomer_shift_mm_per_s": 2.66, "quadrupole_splitting_mm_per_s": -0.73, "Vzz_1e21_V_per_m2": 8.84, "asymmetry": 0.09, "Vzz_axis": "at right angles to c"}}, "mean_isomer_shift_mm_per_s": 2.55}, "ground_state": {"method": "r²SCAN", "program": "dft", "energy_above_hull_meV_per_atom": 88, "magnetic_order": "none"}, "notes_on_the_results": {"notes": ["By Löwdin's projections, Sn1's valence shell holds 1.48 s and 2.53 p electrons, of which the p orbital along the axis of Vzz holds 0.72 electrons, and the two across it 0.90 each on average; Sn2's valence shell holds 1.52 s and 2.47 p electrons, of which the p orbital along the axis of Vzz holds 0.67 electrons, and the two across it 0.90 each on average; Sn3's valence shell holds 1.58 s and 2.40 p electrons, of which the p orbital along the axis of Vzz holds 0.73 electrons, and the two across it 0.84 each on average. These counts move charge from anions to cations, so they compare only between sites with like neighbours, and to about 0.03 electron. In our tests such counts followed large changes of a gradient, but not always those of about 10%. In a few test crystals an s electron was worth about +3.6 mm/s of shift, and a p electron −0.4."]}, "run_times": {"this_property": ["r²SCAN single point with electric field gradients (11 atoms, 588 k-points): 16 s on 16 vCPUs (AMD EPYC).", "r²SCAN single point with electric field gradients (11 atoms, 288 k-points): 26 s on 4 vCPUs (AMD EPYC).", "r²SCAN single point (11 atoms, 288 k-points): 38 s on 4 vCPUs (AMD EPYC).", "Together these used 8.5 vCPU-minutes."]}}